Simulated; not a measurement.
{"formula": "RbRaAsS4", "space_group": "P2_1/m", "property": "electric field gradients and quadrupole couplings", "method": {"name": "r²SCAN+rVV10", "program": "dft", "known_error": "In our tests on 74 crystals, 83 quadrupole couplings of various elements lay typically 10% from the measured ones, and within 25% four times in five, though small ones can be far off."}, "notes": ["The gradients are for atoms at rest. Vzz is the tensor's principal value of largest size. A coupling is the size of eQVzz/h, for the isotope's tabulated quadrupole moment Q (Stone, IAEA, INDC(NDS)-0833, 2021). A site's number counts its element's sites in the structure's order.", "We haven't compared a gradient at Ra with measurement, so the known error doesn't cover it.", "The values leave out spin–orbit coupling.", "The remaining notes are on the crystal's structure and ground state.", "Nearly all the compounds of Ra from which the hull is built are copies of like elements' compounds, so a missing competing phase is likelier than usual.", "The gap in r²SCAN+rVV10 is typically 20 to 30% too narrow, by our tests."], "values": {"sites": {"Rb": {"Vzz_1e21_V_per_m2": -2.67, "asymmetry": 0.53, "isotope": "87Rb", "quadrupole_coupling_size_MHz": 8.63, "highest_NQR_line_MHz": 4.52}, "Ra": {"Vzz_1e21_V_per_m2": -14.5, "asymmetry": 0.11}, "As": {"Vzz_1e21_V_per_m2": 3.83, "asymmetry": 0.01, "Vzz_axis": "towards a neighbouring S", "isotope": "75As", "quadrupole_coupling_size_MHz": 28.8, "highest_NQR_line_MHz": 14.4}, "S1": {"Vzz_1e21_V_per_m2": 19.8, "asymmetry": 0.03, "isotope": "33S", "quadrupole_coupling_size_MHz": 33.3, "highest_NQR_line_MHz": 16.6}, "S2": {"Vzz_1e21_V_per_m2": 22.0, "asymmetry": 0.02, "isotope": "33S", "quadrupole_coupling_size_MHz": 36.9, "highest_NQR_line_MHz": 18.5}, "S3": {"Vzz_1e21_V_per_m2": 21.4, "asymmetry": 0.03, "isotope": "33S", "quadrupole_coupling_size_MHz": 35.9, "highest_NQR_line_MHz": 18.0}}}, "structure": {"cell": {"a": 6.85, "b": 6.9, "c": 9.375, "beta": 107.66}, "sites": [["Rb", "2e", 0.193, 0.25, 0.4222], ["Ra", "2e", 0.279, 0.25, 0.9633], ["As", "2e", 0.6807, 0.25, 0.7802], ["S", "2e", 0.827, 0.25, 0.0255], ["S", "2e", 0.9008, 0.25, 0.6582], ["S", "4f", 0.486, 0.5027, 0.7308]], "relaxed_in": "r²SCAN+rVV10", "starting_structure": "a guess, made by putting other elements into another crystal's structure, with its cell estimated from like compounds, by learned potentials and a fit to DFT's volumes"}, "ground_state": {"method": "r²SCAN+rVV10", "program": "dft", "energy_above_hull_meV_per_atom": 0, "magnetic_order": "none"}, "notes_on_the_results": {"notes": ["By Löwdin's projections, As's p orbital along the axis of Vzz holds 0.91 electrons, and the two across it 0.92 each on average. These counts move charge from anions to cations, so they compare only between sites with like neighbours, and to about 0.03 electron. In our tests an imbalance of under 0.2 electron followed the gradient poorly."]}, "run_times": {"this_property": ["r²SCAN+rVV10 single point with electric field gradients (14 atoms, 96 k-points): 21 s on 16 vCPUs (Intel Xeon).", "r²SCAN+rVV10 single point (14 atoms, 96 k-points): 24 s on 16 vCPUs (Intel Xeon).", "Together these used 12 vCPU-minutes."]}}